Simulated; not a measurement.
{"formula": "TlCl4", "space_group": "C2/m", "property": "electric field gradients and quadrupole couplings", "method": {"name": "r²SCAN+rVV10", "program": "dft", "known_error": "In our tests on 74 crystals, 83 quadrupole couplings of various elements lay typically 10% from the measured ones, and within 25% four times in five, though small ones can be far off."}, "notes": ["The gradients are for atoms at rest. Vzz is the tensor's principal value of largest size. A coupling is the size of eQVzz/h, for the isotope's tabulated quadrupole moment Q (Stone, IAEA, INDC(NDS)-0833, 2021). A site's number counts its element's sites in the structure's order.", "Spin–orbit coupling is left out, which can move the gradients at and beside Tl. In our tests it moved some heavy elements' by next to nothing, and Bi's in Bi₂Se₃ by over half.", "We haven't compared a gradient at Tl with measurement, so the known error doesn't cover it.", "The remaining notes are on the crystal's structure and ground state.", "The gap of a halide in r²SCAN+rVV10 is typically 25 to 35% too narrow, by our tests."], "caution": "The crystal's structure or ground state is in some doubt; see the notes after the results.", "structure": {"cell": {"a": 6.582, "b": 11.39, "c": 8.793, "beta": 77.97}, "sites": [["Tl", "4g", 0, 0.1673, 0], ["Cl", "4i", 0.1061, 0, 0.1711], ["Cl", "4i", 0.3517, 0, 0.4913], ["Cl", "8j", 0.1279, 0.3239, 0.1744]], "relaxed_in": "r²SCAN+rVV10", "starting_structure": "a calculated one from the Alexandria database"}, "values": {"sites": {"Tl": {"Vzz_1e21_V_per_m2": 1.64, "asymmetry": 0.5}, "Cl1": {"Vzz_1e21_V_per_m2": -14.8, "asymmetry": 0.34, "Vzz_axis": "at 90° to its shortest bond (to Tl)", "isotope": "35Cl", "quadrupole_coupling_size_MHz": 29.3, "highest_NQR_line_MHz": 14.9}, "Cl2": {"Vzz_1e21_V_per_m2": 56.3, "asymmetry": 0.01, "Vzz_axis": "towards a neighbouring Cl", "isotope": "35Cl", "quadrupole_coupling_size_MHz": 111, "highest_NQR_line_MHz": 55.6}, "Cl3": {"Vzz_1e21_V_per_m2": -14.9, "asymmetry": 0.38, "Vzz_axis": "at 90° to its shortest bond (to Tl)", "isotope": "35Cl", "quadrupole_coupling_size_MHz": 29.4, "highest_NQR_line_MHz": 15.0}}}, "ground_state": {"method": "r²SCAN+rVV10", "program": "dft", "energy_above_hull_meV_per_atom": 37, "magnetic_order": "none"}, "notes_on_the_results": {"notes": ["By Löwdin's projections, Cl1's p orbital along the axis of Vzz holds 1.94 electrons, and the two across it 1.70 each on average; Cl2's p orbital along the axis of Vzz holds 1.05 electrons, and the two across it 1.98 each on average; Cl3's p orbital along the axis of Vzz holds 1.94 electrons, and the two across it 1.69 each on average. These counts move charge from anions to cations, so they compare only between sites with like neighbours, and to about 0.03 electron. In our tests such counts followed large changes of a gradient, but not always those of about 10%.", "The remaining notes are on the crystal's structure and ground state.", "The crystal's relaxation moved far from the starting structure."]}, "run_times": {"this_property": ["r²SCAN+rVV10 single point with electric field gradients (10 atoms, 135 k-points): 10 s on 16 vCPUs (Intel Xeon).", "r²SCAN+rVV10 single point (10 atoms, 135 k-points): 10 s on 16 vCPUs (Intel Xeon).", "Together these used 5.3 vCPU-minutes."]}}